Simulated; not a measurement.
{"formula": "UMn4P2", "space_group": "P4_2/mnm", "property": "Bader charges", "method": {"name": "r²SCAN, with Bader's analysis of the density", "program": "our DFT code", "known_error": "In our tests on over 100 crystals, our DFT code's and VASP's mean charges of an element differed by 0.01 e in the median, and by about 0.3 e at most, in perchlorates, where our DFT code's match a calculation with all the electrons."}, "notes": ["A Bader charge is not an oxidation state: in a salt it's usually smaller, and in an alloy it also counts how the atoms share the space.", "Our own script averages the atoms' charges, and gives any maximum of the density on a bond between two like atoms of a non-metal or metalloid to those atoms.", "Electrons between the atoms, as in an electride, count as an atom's unless the density has a maximum there.", "The values leave out spin–orbit coupling.", "The remaining notes are on the crystal's structure and ground state.", "A partly filled 5f shell has several states in r²SCAN, and a calculation can end in one that is up to 0.1 eV per atom above the lowest, with another gap and another ranking of the magnetic orders. In our tests, r²SCAN's volumes for metals with moments on uranium ran from 4% too small to 7% too large.", "DFT can miss strong correlation in the 5f bands of uranium, so the real states at the Fermi level may be quite different.", "r²SCAN can give a metal moments that are too large, or that the real one lacks, and can choose the wrong order.", "r²SCAN's large moments on Mn made several metals' volumes over 5% too large in our tests."], "caution": "The crystal's structure or ground state is in some doubt; see the notes after the results.", "structure": {"cell": {"a": 7.559, "c": 3.687}, "sites": [["U", "2a", 0, 0, 0], ["Mn", "8i", 0.1656, 0.5787, 0], ["P", "4f", 0.2831, 0.2831, 0]], "relaxed_in": "r²SCAN", "starting_structure": "a calculated one from the Materials Project"}, "values": {"mean_charges_e": {"U": 1.41, "Mn": 0.38, "P": -1.45}, "mean_basin_volumes_Å3": {"U": 20.1, "Mn": 12.3, "P": 18.1}}, "ground_state": {"method": "r²SCAN", "program": "our DFT code", "energy_above_hull_meV_per_atom": 0, "magnetic_order": "antiferromagnetic"}, "notes_on_the_results": {"notes": ["The remaining notes are on the crystal's structure and ground state.", "The ground state's moments on uranium are the spins alone, without the orbital moments that spin–orbit coupling brings. The real moments on uranium, and their order, may be quite different, and in many such metals they vanish."]}, "run_times": {"this_property": ["Our DFT code, r²SCAN single point with Bader charges (14 atoms, 448 k-points, spin-polarised): 59 s on 16 vCPUs (AMD EPYC)."]}}